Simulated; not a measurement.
{"formula": "Y7PdS5", "space_group": "Cmcm", "property": "plasma frequency and Fermi velocity", "method": {"name": "r²SCAN", "program": "The DFT code and BoltzTraP2 26.3.1", "known_error": "In our tests on 28 metals, its plasma frequencies missed the measured ones by 13% in the median and were mostly too high, most of all in the magnets Fe and FeSn, at 1.7 and 2.6 times the measured."}, "notes": ["BoltzTraP2 interpolated the bands from 202 irreducible k-points. The sums over the Fermi surface are at 300 K, without spin–orbit coupling. The plasma frequency is Drude's, unscreened. All electrons are taken to have one mean free path λ, which isn't calculated. Correlations that make electrons heavier are left out."], "structure": {"cell": {"a": 3.863, "b": 12.893, "c": 23.598}, "sites": [["Y", "4c", 0, 0.465, 0.25], ["Y", "8f", 0, 0.09, 0.6103], ["Y", "8f", 0, 0.1905, 0.1774], ["Y", "8f", 0, 0.3623, 0.5367], ["Pd", "4c", 0, 0.8004, 0.25], ["S", "4a", 0, 0, 0], ["S", "8f", 0, 0.2754, 0.0704], ["S", "8f", 0, 0.4505, 0.6408]], "relaxed_in": "r²SCAN", "starting_structure": "a calculated one from the Alexandria database"}, "values": {"plasma_frequency_eV": 2.64, "rms_fermi_velocity_1e5_m_per_s": 3.67, "resistivity_times_mean_free_path_1e-16_ohm_m2": 28.1, "lowest_plasma_frequency_eV": 1.76, "highest_plasma_frequency_eV": 3.39, "resistivity_times_mean_free_path_along_best_axis_1e-16_ohm_m2": 17.7, "resistivity_times_mean_free_path_along_worst_axis_1e-16_ohm_m2": 57.3}, "ground_state": {"method": "r²SCAN", "program": "dft", "energy_above_hull_meV_per_atom": 1, "magnetic_order": "none"}, "notes_on_the_results": {"notes": ["The plasma frequency is 3.39 eV along a, 2.50 along b and 1.76 along c, with a root mean square of 2.64. On their own k-mesh, these sums have 0.45 states per eV and atom at the Fermi level.", "The resistivity times λ is 17.7 × 10⁻¹⁶ Ω m² along a, 30.4 along b and 57.3 along c, with a harmonic mean of 28.1."]}, "run_times": {"this_property": ["r²SCAN single point with band energies, 5 runs (26 atoms, 80 k-points): from 17 s (bands at 44 k-points) to 4.0 min (bands at 320 k-points) on 16 vCPUs, summing to 7.0 min.", "BoltzTraP2, band interpolation and Boltzmann transport, 3 runs (26 atoms, 12 bands): from 3 s (44 irreducible k-points) to 3 s (202 irreducible k-points) on 4 vCPUs, summing to 9 s.", "Together these used 1.9 vCPU-hours."]}}